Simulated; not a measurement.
{"formula": "RbAgCoCl4", "space_group": "P2_1/m", "property": "effective masses", "method": {"name": "r²SCAN+U+rVV10 without spin–orbit coupling or phonons, as the bare bands' conductivity masses, averaged over each edge's carriers at 300 K", "program": "The DFT code and BoltzTraP2 26.3.1"}, "notes": ["A carrier's mass is the harmonic mean over directions.", "The distance to the next band is the least at one k-point, among the states within 0.1 eV of the edge.", "The moments are held in their order, which a real crystal may have lost at 300 K. Another order, even of nearly the same energy, can halve or double a heavy mass.", "Values are capped at 50 mₑ. A heavier mass is only rough, and the interpolation's noise can make it far too light.", "These masses can depend strongly on the U, and with the same U two codes differed by a quarter in one of our tests. Real carriers in such a crystal may hop as small polarons, which are left out.", "Coordinates of k are in the reciprocal axes of the conventional cell.", "The remaining notes are on the crystal's structure and ground state.", "In our tests on five chlorides and bromides, the gap in r²SCAN with a U was up to 1.5 eV too narrow.", "r²SCAN+U+rVV10 can choose the wrong magnetic order, or give one to a crystal that really has none."], "caution": "Some of these results are doubtful; see the notes after them.", "values": {"electron_mass_mₑ": 17, "electron_masses_by_direction_mₑ": {"along b": 9.8, "at 4° from [101]": 20, "at 18° from [10−1]": 39}, "electron_density_of_states_mass_mₑ": 9.7, "effective_density_of_conduction_states_at_300_K_per_cm3": 7.6e+20, "conduction_bottom_at": "zone-boundary point k = (0.5, 0, −0.5)", "distance_to_the_next_conduction_band_of_its_spin_eV": 0.13, "hole_mass_mₑ": 4.0, "hole_masses_by_direction_mₑ": {"along b": 1.4, "at 13° from a": 32, "at 13° from the normal to the ab plane": "over 50"}, "hole_density_of_states_mass_mₑ": 8.8, "effective_density_of_valence_states_at_300_K_per_cm3": 6.5e+20, "valence_top_at": "zone-boundary point k = (0, 0, 0.5)", "distance_to_the_next_valence_band_of_its_spin_eV": 0.01}, "structure": {"cell": {"a": 6.139, "b": 6.967, "c": 8.864, "beta": 107.78}, "sites": [["Rb", "2e", 0.241, 0.25, 0.4308], ["Ag", "2e", 0.32, 0.25, 0.9691], ["Co", "2e", 0.704, 0.25, 0.8196], ["Cl", "2e", 0.8488, 0.25, 0.6138], ["Cl", "2e", 0.9654, 0.25, 0.0616], ["Cl", "4f", 0.4526, -0.0014, 0.7817]], "relaxed_in": "r²SCAN+U+rVV10 (U = 2.3 eV on Co)", "starting_structure": "a calculated one from the Alexandria database"}, "ground_state": {"method": "r²SCAN+U+rVV10", "program": "dft", "energy_above_hull_meV_per_atom": 39, "magnetic_order": "antiferromagnetic"}, "notes_on_the_results": {"notes": ["The valence band comes within 0.02 eV of its top at the zone-boundary point k = (0.5, 0, −0.5) too.", "Holes, whose edge lies at the zone-boundary point k = (0, 0, 0.5): 1.42 mₑ along b, 31.9 at 13° from a and 73 at 13° from the normal to the ab plane, with a harmonic mean of 4.01. Their band comes within 0.02 eV of that edge at the zone-boundary point k = (0.5, 0, −0.5), where the gap counts as direct. Their density-of-states mass, with all bands and valleys, is 8.79 mₑ. At the edge's own wavevector, the next band of its spin lies 0.28 eV lower. Among the states within 0.1 eV of the edge, that vertical distance falls to about 0.01 eV."], "on_the_method": {"known_error": "We have no test on magnets or on bands as narrow as its electrons' and holes', whose masses depend strongly on the functional and the U, and whose real carriers often hop as small polarons."}}, "run_times": {"this_property": ["r²SCAN+U+rVV10 single point with band energies, 5 runs (14 atoms, 120 k-points, spin-polarised): from 59 s (bands at 48 k-points) to 2.4 min (bands at 320 k-points) on 16 vCPUs, summing to 8.6 min.", "BoltzTraP2, band interpolation and Boltzmann transport (14 atoms, 14 bands, 553 irreducible k-points): 6 s on 4 vCPUs (Intel Xeon).", "Together these used 2.3 vCPU-hours."]}}